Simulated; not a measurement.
{"formula": "LaY7O12", "space_group": "I2_12_12_1", "property": "Pockels effect", "method": {"name": "r²SCAN perturbation theory for χ⁽²⁾, the Raman tensors, the Born charges and the vibrations at Γ, in a clamped cell at 0 K and at low optical frequency", "program": "The DFT code, with our own scripts for combining those by Veithen, Gonze and Ghosez's formula", "known_error": "In our tests on ten bulk crystals with gaps over 1.5 eV in r²SCAN, a main entry was typically 16% from the measured one and 0.6 to 1.3 times it, but three or four times off against films of AlN and GaN, and other entries were rougher."}, "notes": ["r is in Voigt's notation, with x, y and z along a, b and c. Symmetry gives the entries that aren't listed, and all change sign in the inverted crystal.", "Each largest value is over all polarisations of the light and directions of the field. The field's sense, which isn't given, is the one that makes r positive, and its parts' signs follow that.", "A field E changes the refractive index n by −n³rE/2.", "A direction in square brackets is a lattice vector's.", "The remaining notes are on the crystal's structure and ground state.", "The gap in r²SCAN is typically 20 to 30% too narrow, by our tests."], "values": {"largest_r_pm_per_V": 0.31, "largest_n3r_pm_per_V": 2.29, "largest_n3r_over_the_permittivity_along_the_field_pm_per_V": 0.17, "of_the_largest_r": {"light_polarised": "along [101]", "field": "along b", "electrons_part_pm_per_V": 0.1, "ions_part_pm_per_V": 0.21, "clamped_permittivity_along_the_field": 13.4, "vibrations_that_give_most": [{"frequency_cm-1": 366, "part_pm_per_V": -0.36, "kinetic_energy": "92% on O"}, {"frequency_cm-1": 328, "part_pm_per_V": 0.27, "kinetic_energy": "93% on O"}]}, "r_pm_per_V": {"r52": -0.31, "r63": -0.23, "r41": -0.17}, "electrons_parts_pm_per_V": {"r52": -0.1, "r63": -0.1, "r41": -0.1}, "ions_parts_pm_per_V": {"r52": -0.21, "r63": -0.14, "r41": -0.08}, "refractive_indices_for_light_polarised": {"along a": 1.949, "along b": 1.944, "along c": 1.95}}, "structure": {"cell": {"a": 10.697, "b": 10.707, "c": 10.721}, "sites": [["La", "4c", 0, 0.25, 0.2214], ["Y", "4a", 0.2852, 0, 0.25], ["Y", "4a", 0.7786, 0, 0.25], ["Y", "4b", 0.25, 0.214, 0], ["Y", "4b", 0.25, 0.7178, 0], ["Y", "4c", 0, 0.25, 0.7172], ["Y", "8d", 0.0025, 0.4989, 0.9955], ["O", "8d", 0.0977, 0.141, 0.869], ["O", "8d", 0.104, 0.3658, 0.3765], ["O", "8d", 0.1289, 0.4001, 0.6432], ["O", "8d", 0.1335, 0.0897, 0.134], ["O", "8d", 0.1394, 0.1305, 0.5988], ["O", "8d", 0.146, 0.3711, 0.0971]], "relaxed_in": "r²SCAN", "starting_structure": "a guess, made by putting other elements into another crystal's structure, and relaxing or resizing it with learned potentials"}, "ground_state": {"method": "r²SCAN", "program": "dft", "energy_above_hull_meV_per_atom": 13, "magnetic_order": "none"}, "notes_on_the_results": {"notes": ["The electrons' response keeps r²SCAN's own gap, which is about 4.3 eV on its k-mesh, though a mesh can miss the band edges. The cell is clamped, as above its acoustic resonances, so the part that a piezoelectric strain adds is left out.", "The product n³r is largest for about the same light and field as r.", "The ratio of n³r to the clamped permittivity along the field is largest for about the same light and field as r."]}, "run_times": {"this_property": ["r²SCAN DFPT Raman tensors and χ⁽²⁾ with their ground state (40 atoms, 2×2×2 k-mesh, further k-points of its own for the field's response): 2.2 min on 16 vCPUs (AMD EPYC).", "r²SCAN DFPT Γ-point phonons, permittivity and Born charges with their ground state (40 atoms, 3×3×3 k-mesh, further k-points of its own for the field's response): 5.1 min on 16 vCPUs (AMD EPYC).", "Together these used 1.9 vCPU-hours."]}}